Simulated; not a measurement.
{"formula": "Cs2VBr4F2", "space_group": "C2/m", "property": "magnetic ordering temperature, exchange couplings and magnons", "method": {"name": "r²SCAN+U+rVV10 (U = 1 eV on V) fit to collinear orders' energies, with a classical Monte Carlo", "program": "The DFT code and UppASD 6.0.2", "known_error": "On oxides and fluorides with a U it was mostly too low, and came within a quarter of the measured ordering temperature for 7 of 9 in our first test but only 1 of 11 in a second, where it gave 0.1 to 2 times the measured one, and it was far too high for a ferromagnetic iodide."}, "notes": ["These values belong to the calculated collinear order, which may well not be the real one, and another order would have others.", "The couplings are from the energies of collinear orders, with the relaxed crystal held. 14 runs were made, in cells of up to 36 atoms. The k-meshes have 9 to 24 points.", "The Curie–Weiss temperature is much rougher than an ordering temperature, and can have the wrong sign where couplings compete.", "A coupling's neighbours are the number of such pairs that an atom of its first site has, on average.", "With the same couplings, quantum spins S would have mean-field and Curie–Weiss temperatures (S + 1)/S times as large as these classical ones.", "With a U the couplings and magnons may still be too strong. Classical spins order too low, which can hide that in the temperature.", "The remaining notes are on the crystal's structure and ground state.", "In our tests on five chlorides and bromides, the gap in r²SCAN with a U was up to 1.5 eV too narrow. We have tested no fluoride, whose gap may be several eV too narrow.", "r²SCAN+U+rVV10 can choose the wrong magnetic order, or give one to a crystal that really has none.", "A U can give moments to a compound with one d electron that really has none, as it does the metal SrVO₃, and VO₂, whose ions really pair."], "caution": "Some of these results are doubtful; see the notes after them.", "structure": {"cell": {"a": 12.028, "b": 7.513, "c": 5.944, "beta": 102.71}, "sites": [["Cs", "4i", 0.3302, 0, 0.6609], ["V", "2a", 0, 0, 0], ["Br", "8j", 0.0945, 0.2384, 0.8101], ["F", "4i", 0.119, 0, 0.239]], "relaxed_in": "r²SCAN+U+rVV10 (U = 1 eV on V)", "starting_structure": "a calculated one from the Alexandria database"}, "values": {"neel_temperature_K": 0.87, "mean_field_temperature_K": 2.3, "curie_weiss_temperature_K": -1.0, "model_keeps_the_order": true, "magnon_bandwidth_meV": 1.6, "fastest_magnon_speed_km_per_s": 0.97, "mean_spins_with_what_they_induce_μB": {"V": 1.0}, "chief_couplings": [{"pair": "V–V", "distance_Å": 5.94, "neighbours": 2, "spins": "parallel", "J_meV": 0.08}, {"pair": "V–V", "distance_Å": 7.09, "neighbours": 4, "spins": "half opposed", "J_meV": -0.01}, {"pair": "V–V", "distance_Å": 7.51, "neighbours": 2, "spins": "opposed", "J_meV": -0.21}, {"pair": "V–V", "distance_Å": 8.36, "neighbours": 4, "spins": "half opposed", "J_meV": 0.01}]}, "ground_state": {"method": "r²SCAN+U+rVV10", "program": "dft", "energy_above_hull_meV_per_atom": 32, "magnetic_order": "antiferromagnetic", "kind_of_order_is_decided_in_this_method": false}, "notes_on_the_results": {"notes": ["They are fitted to E = −Σ J e·e over pairs of unit vectors, so a positive J favours parallel spins. There are 4 couplings, out to 8.4 Å, which take in those of longer bonds. The fit misses the energies by 0.00 meV per spin, where those energies span 0.62 meV per spin.", "All of one atom's couplings add up to: V +0.59 meV. In such a sum each counts as positive where it favours this order. In the model, parallel spins lie 0.43 meV per spin above this order, with the structure held.", "In the model this order is stable against every small turn, so no spiral, canting or other order lies lower.", "In one direction its order has next to no stiffness, since its layers or chains are hardly coupled or since couplings cancel, and a lone layer or chain of such spins never quite orders. So the Monte Carlo's figure is only an estimate: the temperature at which the order spreads across the finite sample that was simulated, or across one of its layers. Whether and where the real crystal orders would depend on its anisotropy and on quantum fluctuations, which are left out.", "The magnons are from linear spin-wave theory without anisotropy. The long waves' speed in the slowest direction couldn't be settled.", "The remaining notes are on the crystal's structure and ground state.", "The magnetic order is undecided, since the lowest states are too close to rank with confidence."]}, "run_times": {"this_property": ["r²SCAN+U+rVV10 single point, 14 runs (spin-polarised): from 9 s (18 atoms, 18 k-points) to 35 s (36 atoms, 12 k-points) on 16 vCPUs (Intel Xeon), summing to 4.1 min.", "UppASD, classical Heisenberg Monte Carlo temperature scan with the model's ground state and spin waves (2 spins and 12 couplings per cell, supercells of some thousands of spins): 23 s on 16 vCPUs (AMD EPYC).", "Together these used 72 vCPU-minutes."]}}